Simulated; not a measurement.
{"formula": "V12Al3Ge", "space_group": "Pmmm", "property": "a calculation that gave no result", "of": {"calculation": "magnetocrystalline anisotropy", "settings": {"functional": "r2SCAN", "self-consistent": false}}, "method": {"name": "magnetocrystalline anisotropy, for the crystal as relaxed in r²SCAN", "program": "dft"}, "notes": ["The remaining notes are on the crystal's structure and ground state.", "r²SCAN can give a metal moments that are too large, or that the real one lacks, and can choose the wrong order."], "caution": "The crystal's structure or ground state is in some doubt; see the notes after the results.", "structure": {"cell": {"a": 4.787, "b": 4.79, "c": 9.639}, "sites": [["V", "2m", 0, 0.2495, 0], ["V", "2n", 0, 0.251, 0.5], ["V", "2s", 0.5, 0, 0.1272], ["V", "2s", 0.5, 0, 0.3745], ["V", "4x", 0.2521, 0.5, 0.2538], ["Al", "1f", 0.5, 0.5, 0], ["Al", "2q", 0, 0, 0.2523], ["Ge", "1h", 0.5, 0.5, 0.5]], "relaxed_in": "r²SCAN", "starting_structure": "a calculated one from the Alexandria database"}, "ground_state": {"method": "r²SCAN", "program": "dft", "energy_above_hull_meV_per_atom": 78, "magnetic_order": "antiferromagnetic"}, "notes_on_the_results": {"notes": ["The anisotropy is not settled, since the spins' response to spin–orbit coupling comes out unstable. An unstable response may be the method's fault, or the calculated collinear order may be no minimum.", "The remaining notes are on the crystal's structure and ground state.", "In its magnetic order, a distortion strains the crystal by up to 0.5% and shifts atoms by up to 0.08 Å, which is averaged out in the structure that is given."]}, "run_times": {"this_calculation": ["r²SCAN single point with force-theorem magnetic anisotropy, stopped by an error, 3 runs (16 atoms, 160 k-points, spin-polarised): 2.9 to 5.6 min each on 16 vCPUs (AMD EPYC), summing to 12 min."]}}